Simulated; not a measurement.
{"formula": "NH4AlBP2O8(OH)", "space_group": "P2_1/c", "property": "elastic stiffness", "method": {"name": "r²SCAN, from the stresses under strains of about 1% with the atoms relaxed, at 0 K", "program": "dft", "known_error": "In our tests of r²SCAN on semiconductors and insulators without moments, the bulk modulus was typically 6% from the measured one (167 crystals), and the shear modulus 4%, mostly too high (57)."}, "notes": ["The constants are the independent ones, in Voigt's notation, with x along a and y in the plane of a and b.", "The first three moduli are a polycrystal's, as Hill's means of Reuss's and Voigt's bounds, and they give the sound speeds and the Debye temperature. The hydrostatic bulk modulus is a single crystal's, in the limit of zero pressure. The minimum conductivity is Cahill's estimate of what vibrations alone would carry in the same solid fully disordered, at high temperature, and isn't the crystal's.", "An elastically stable crystal can still have unstable vibrations.", "The remaining notes are on the crystal's structure and ground state.", "The gap in r²SCAN is typically 20 to 30% too narrow, by our tests."], "caution": "Some of these results are doubtful; see the notes after them.", "structure": {"cell": {"a": 9.318, "b": 8.312, "c": 9.464, "beta": 104.37}, "sites": [["N", "4e", 0.177, 0.0976, 0.0666], ["H", "4e", 0.1034, 0.1847, 0.0179], ["H", "4e", 0.1437, 0.0514, 0.1553], ["H", "4e", 0.1829, 0.0064, -0.0048], ["H", "4e", 0.2792, 0.148, 0.1061], ["H", "4e", 0.3863, 0.0711, 0.4967], ["Al", "4e", 0.2052, 0.6536, 0.9336], ["B", "4e", 0.3329, 0.0572, 0.6963], ["P", "4e", 0.0729, 0.5621, 0.204], ["P", "4e", 0.4139, 0.7391, 0.7261], ["O", "4e", 0.0779, 0.5138, 0.8053], ["O", "4e", 0.0805, 0.6553, 0.067], ["O", "4e", 0.1106, 0.6651, 0.3419], ["O", "4e", 0.1887, 0.079, 0.7273], ["O", "4e", 0.3048, 0.0378, 0.5356], ["O", "4e", 0.344, 0.6313, 0.8195], ["O", "4e", 0.3446, 0.7192, 0.565], ["O", "4e", 0.4121, 0.5818, 0.2732], ["O", "4e", 0.4163, 0.2041, 0.7411]], "relaxed_in": "r²SCAN", "starting_structure": "a measured one from the Crystallography Open Database"}, "values": {"bulk_modulus_GPa": 54.5, "shear_modulus_GPa": 37.8, "young_modulus_GPa": 92.1, "poisson_ratio": 0.22, "elastically_stable": true, "elastic_constants_GPa": {"C11": 138, "C12": 30.5, "C13": 42.2, "C22": 60.3, "C23": 34.2, "C33": 166, "C44": 32.5, "C55": 38.6, "C66": 59.0, "C15": 17.2, "C25": 16.9, "C35": 12.3, "C46": 21.9}, "density_g_per_cm3": 2.46, "hydrostatic_bulk_modulus_GPa": 44.7, "bulk_modulus_bounds_GPa": [44.7, 64.2], "shear_modulus_bounds_GPa": [32.5, 43.2], "universal_anisotropy_index": 2.1, "bulk_over_shear_modulus": 1.44, "young_moduli_along_x_y_z_GPa": [117, 45.6, 141], "linear_compressibilities_along_x_y_z_per_TPa": [4.21, 15.8, 2.42], "longitudinal_sound_speed_km_per_s": 6.53, "transverse_sound_speed_km_per_s": 3.92, "mean_sound_speed_km_per_s": 4.34, "debye_temperature_K": 613, "minimum_lattice_thermal_conductivity_W_per_m_K": 1.8}, "ground_state": {"method": "r²SCAN", "program": "dft", "energy_above_hull_meV_per_atom": 0, "magnetic_order": "none"}, "notes_on_the_results": {"notes": ["The crystal is so anisotropic that its polycrystal's bulk modulus, and what follows from that, is only a rough guide."]}, "run_times": {"this_property": ["r²SCAN relaxation in a fixed cell for the elastic constants, 9 runs (76 atoms, 24 k-points): from 15 s (2 steps) to 75 s (7 steps) on 16 vCPUs, summing to 6.2 min."]}}